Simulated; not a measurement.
{"formula": "Y2Ni4RuGe3", "space_group": "P-4m2", "property": "magnetic ground state among collinear orders", "method": {"name": "r²SCAN", "program": "dft", "known_error": "On metals of V to Ni other than oxides and halides in our tests, it told rightly whether a magnet has a net moment or is an antiferromagnet in 82 of 96, made strong magnets' net moments 14% too large on average, and gave moments to 13 of 22 that have no magnetic order. Its competing phases and elements may have used any of our builds. Put on one zero, their energies agreed within 0.13 meV per atom in nine of ten, but about one magnetic run in fifty ended in another state."}, "notes": ["The moments are spins alone, and a site's is that within a sphere whose radius is about 0.4 of its atom's shortest bond.", "A label such as Ni2 counts that element's sites, in the structure's order.", "The polarisation is averaged over about 0.1 eV.", "Moments that are too large can reverse the polarisation's sign, as they do in iron.", "In our tests r²SCAN made most magnetic metals' net moments too large, a few by over half. A weak moment can be several times too large, and even a large one may not be real."], "caution": "Some of these results are doubtful; see the notes after them.", "values": {"magnetic_order": "ferromagnetic", "kind_of_order_is_decided_in_this_method": true, "net_moment_μB_per_formula_unit": 1.75, "magnetisation_T": 0.13, "site_moments_μB": {"Y": -0.03, "Ni2": -0.04, "Ni3": 0.42, "Ru": 1.15}, "spin_polarisation_at_fermi_level_percent": 15, "list_of_orders": [{"order": "parallel spins", "energy_meV_per_magnetic_atom": 0}, {"order": "spins opposed in none of the Ni3–Ni3 pairs at 3.99 Å, none of the Ru–Ru pairs at 3.99 Å and all of the Ni3–Ni3 pairs at 7.78 Å", "energy_meV_per_magnetic_atom": 20}, {"order": "spins opposed in all of the Ru–Ru pairs at 3.99 Å (no moment on Ni and 0.7 μB on Ru)", "energy_meV_per_magnetic_atom": 100}]}, "structure": {"cell": {"a": 3.986, "c": 9.924}, "sites": [["Y", "2g", 0, 0.5, 0.2467], ["Ni", "1a", 0, 0, 0], ["Ni", "1b", 0.5, 0.5, 0], ["Ni", "2g", 0, 0.5, 0.6345], ["Ru", "1c", 0.5, 0.5, 0.5], ["Ge", "1d", 0, 0, 0.5], ["Ge", "2g", 0, 0.5, 0.8712]], "relaxed_in": "r²SCAN", "starting_structure": "a calculated one from the Alexandria database"}, "ground_state": {"method": "r²SCAN", "program": "dft", "energy_above_hull_meV_per_atom": 52}, "notes_on_the_results": {"notes": ["By their coarse meshes of k-points, the list's energies can be several meV off.", "This is the lowest state found from nine collinear starts. The list's distances and energies, per Ru, are from rougher runs with fewer k-points, on the structure relaxed from parallel spins. With the full k-points, and relaxed only where that promised a gain, the best other state lies 19.8 meV per Ru higher. The list leaves out further states, from +116 up.", "The ground state leaves out spin–orbit coupling, which is strong on Ru, and can change or remove the moments, and with them the order and any gap."]}}